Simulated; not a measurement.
{"formula": "V6CoAs", "space_group": "Pm-3", "property": "orbital make-up of the electronic states", "method": {"name": "r²SCAN, with Löwdin's projections of the states", "program": "our DFT code", "known_error": "In our tests on 61 crystals, our DFT code and VASP agreed within 0.05 eV on a centre and 1 point on a share nine times in ten, but another choice of orbitals often changes a share by 10 to 60% of itself, and typically moves a centre by 0.1 eV, or by 0.3 for an early metal's d and 0.7 for a metal's p."}, "notes": ["Our DFT code projects the states on free atoms' orbitals, made orthogonal by Löwdin's method, and our own script averages over energy, so counts and shares are approximate.", "A shell's centre is the mean energy of the middle 80% of its filled states, over all its element's atoms, and its marks are the means around their 10% and 90% points. Its count includes its share of the bonds, so a formally empty shell has one too.", "Energies are from the Fermi level, and states are counted down to −12 eV, or −17 for V 3d, As 4s and As 4p. A shell may have gaps between its marks, so its centre is a mean and needn't be a level. Weight in a distant band can pull a mark far out, and the centre too.", "Densities of states are of both spins, and are converged to about 5%, except beside narrow peaks and in dips. Those at the Fermi level are averaged over about 0.1 eV, so beside a steep edge they take in its tail.", "The rest of the states lies in shells that aren't named, such as most elements' outer s, or in no orbital, as between the atoms. Most metals' empty p shells aren't projected on, so their neighbours' counts and shares take in part of that weight.", "The remaining notes are on the crystal's structure and ground state.", "r²SCAN puts the magnetic metals Cr, Fe and Co too low in energy beside many of their compounds, so one that has been made can seem unstable, most of all where that element is among its competing phases.", "r²SCAN can give a metal moments that are too large, or that the real one lacks, and can choose the wrong order."], "caution": "The crystal's structure or ground state is in some doubt; see the notes after the results.", "structure": {"cell": {"a": 4.677}, "sites": [["V", "6f", 0.2443, 0, 0.5], ["Co", "1a", 0, 0, 0], ["As", "1b", 0.5, 0.5, 0.5]], "relaxed_in": "r²SCAN", "starting_structure": "a calculated one from the Open Quantum Materials Database"}, "values": {"filled_shells": {"V 3d": {"electrons_per_atom": 4.0, "centre_eV": -1.73, "lower_mark_eV": -4.0, "upper_mark_eV": -0.3}, "Co 3d": {"electrons_per_atom": 7.7, "centre_eV": -2.37, "lower_mark_eV": -3.4, "upper_mark_eV": -0.8}, "As 4s": {"electrons_per_atom": 1.5, "centre_eV": -12.76, "lower_mark_eV": -13.0, "upper_mark_eV": -9.3}, "As 4p": {"electrons_per_atom": 3.8, "centre_eV": -5.09, "lower_mark_eV": -6.4, "upper_mark_eV": -2.4}}, "states_at_the_fermi_level_per_eV_per_atom": 1.14, "mean_states_per_eV_per_atom_in_ranges_from_the_fermi_level": {"−1.5 to 0 eV": 1.24, "−0.3 to 0 eV": 1.24, "0 to 0.3 eV": 1.02, "0 to 1.5 eV": 0.84}, "shares_at_the_fermi_level_percent": {"V 3d": 80, "Co 3d": 8, "As 4p": 2, "the rest": 10}, "states_at_the_fermi_level_per_eV_per_atom_of_its_element": {"V 3d": 1.21, "Co 3d": 0.77, "As 4s": 0.024, "As 4p": 0.18}}, "ground_state": {"method": "r²SCAN", "program": "our DFT code", "energy_above_hull_meV_per_atom": 62, "magnetic_order": "ferromagnetic", "kind_of_order_is_decided_in_this_method": false}, "notes_on_the_results": {"notes": ["Within 1.5 eV of the Fermi level the density of states, per eV and atom and averaged over about 0.1 eV, is highest (1.65) at −1.25 eV. It stays above half of that from −2.63 to −0.58 eV, which reaches beyond those 1.5 eV. Within 1.5 eV of the Fermi level it is lowest (0.59) at +1.00 eV.", "The remaining notes are on the crystal's structure and ground state.", "The magnetic order is undecided, since the lowest states are too close to rank with confidence."]}, "run_times": {"this_property": ["Our DFT code, r²SCAN single point with density of states (8 atoms, 8×8×8 k-mesh, 14×14×14 k-mesh for the density of states, spin-polarised): 28 s on 16 vCPUs (AMD EPYC)."]}}